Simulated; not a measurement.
{"material": "LaNi₃ on GaSb(001)", "family": "metallic compounds on III–V and II–VI semiconductors", "design": {"semiconductor": "GaSb", "face": "(001)", "contact": "LaNi3"}, "name": "LaNi₃ on GaSb(001)", "semiconductor": "GaSb", "semiconductor_face": "(001)", "contact": "LaNi3", "contact_structure": "relaxed from COD 1539220", "contact_space_group": "R-3m", "spin": "none, so any magnetic order is left out", "terminating_element": null, "segregated_element": null, "method": "Periodic cells of alternating semiconductor and contact, each with two interfaces and its own orientation of the contact, which takes the strain. The learned potential PET-MAD chose each cell's endings and arrangement. Our DFT code then relaxed all but the semiconductor's middle in r²SCAN (PAW, 480 eV). A barrier joins r²SCAN's Fermi level to the bulk's HSE06 band edges through the electrostatic potential in that middle, with spin–orbit coupling in the valence edge. It and the interface energy are means of the cell's two interfaces. The interface energy is against the bulk semiconductor and the strained contact, whose strain energy is the learned potential's, at the chemical potentials given, which are in the middle of any range that is left free, and against the pure element for any added atoms. That with no reservoir has each cell at the potentials that favour it least, of those that the two crystals allow. A relaxation has settled once its forces are under 0.12 eV/Å and the next step promises under 0.03 eV, or once they are under 0.35 eV/Å and two steps have gained under 0.03 eV.", "check_against_measurements": {"summary": "This method failed its comparison with measurements on such contacts. Against 47 published barriers of cleanly laid contacts on III–V crystals, nearly all pure metals and two on an antimony-covered face, it was 0.30 eV off (root mean square), and 0.19 eV too low on average. The difference between two contacts on one crystal was 0.22 eV off, which is worse than the 0.17 eV of predicting none, though the difference between two semiconductors under one metal did beat that. These compounds, the ordered alloys and interface energies are unchecked. So these values are this method's, and aren't known to be a real contact's.", "properties": {}}, "notes": ["every interface is clean and at 0 K; the search lets the outer 3 to 4 Å of each crystal mix, which for a reactive metal can take up most or all of the contact, as that may be only 11 Å thick", "the search is short and can miss the lowest arrangement, and the barriers have no image lowering or band bending", "the k-mesh is shifted to leave out the zone's centre, so states at a band's very edge aren't sampled; a negative barrier means that the Fermi level lies in the band, and its size is rough", "VASP supplied the band edges' small steps from the k-mesh to the true extrema, and the spin–orbit shift"], "caution": "Some of these results are doubtful; see the notes after them.", "electron_barrier_eV": -0.07, "hole_barrier_eV": 0.6, "hse06_band_gap_eV": 0.54, "interface_energy_J_per_m2": -0.72, "interface_energy_with_no_reservoir_J_per_m2": -0.28, "values_are": "means over the cells", "cells_without_a_result": 0, "barrier_standard_error_eV": 0.14, "barrier_standard_error_is": "from the 0.14 eV by which such a contact's cells usually scatter", "chemical_potentials_against_the_elements_eV": {"Ga": -0.23, "Sb": -0.23, "La": -0.52, "Ni": -0.17}, "cells": [{"contact_face": "(0001)", "contact_strains_percent": [3.8, -0.1], "area_angstrom2": 112.8, "formula": "Ga42La41Ni94Sb47", "electron_barrier_eV": -0.07, "hole_barrier_eV": 0.6, "interface_energy_J_per_m2": -0.72, "depth_of_the_deepest_atom_whose_bonding_differs_from_the_bulks_angstrom": 3.4, "k_mesh": [4, 2, 1], "largest_force_eV_per_angstrom": 0.078, "relaxation_settled": true, "thickest_mixed_layer_angstrom": 4.2, "contact_atoms": 135, "contact_atoms_over_3.6_angstrom_from_the_semiconductors": 102, "structure_from_the_learned_potential": {"lattice_angstrom": [[-8.672, 0.0, 0.0], [-4.336, -13.008, 0.0], [-4.923, -3.209, 43.299]], "species": ["Ni", "Ni", "Ni", "Ni", "Ni", "Ni", "Ni", "Ni", "Ni", "Ni", "Ni", "Ni", "Ni", "Ni", "Ni", "La", "La", "La", "La", "Ni", "La", "Ni", "Ni", "Ni", "La", "La", "Sb", "Sb", "Sb", "Sb", "Sb", "Sb", "La", "La", "La", "La", "Ga", "Ga", "Ga", "Ga", "Ga", "Ga", "Sb", "Sb", "Sb", "Sb", "Sb", "Sb", "Ga", "Ga", "Ga", "Ga", "Ga", "Ga", "Sb", "Sb", "Sb", "Sb", "Sb", "Sb", "Ga", "Ga", "Ga", "Ga", "Ga", "Ga", "Sb", "Sb", "Sb", "Sb", "Sb", "Sb", "Ga", "Ga", "Ga", "Ga", "Ga", "Ga", "Sb", "Sb", "Sb", "Sb", "Sb", "Sb", "Ga", "Ga", "Ga", "Ga", "Ga", "Ga", "Sb", "Sb", "Sb", "Sb", "Sb", "Sb", "Ga", "Ga", "Ga", "Ga", "Ga", "Ga", "Sb", "Sb", "Sb", "Sb", "Sb", "Sb", "Ga", "Ga", "Ga", "La", "Ga", "Ga", "La", "Ga", "La", "La", "Sb", "Sb", "Sb", "Sb", "La", "Sb", "Ni", "Ni", "Ni", "Ni", "La", "La", "Ni", "La", "La", "La", "Ni", "Ni", "Ni", "Ni", "Ni", "Ni", "Ni", "Ni", "Ni", "Ni", "Ni", "Ni", "Ni", "Ni", "Ni", "Ni", "Ni", "Ni", "Ni", "Ni", "La", "La", "La", "La", "La", "Ni", "Ni", "Ni", "Ni", "Ni", "Ni", "Ni", "Ni", "Ni", "Ni", "Ni", "Ni", "Ni", "Ni", "Ni", "Ni", "Ni", "Ni", "Ni", "Ni", "La", "La", "La", "La", "La", "Ni", "Ni", "Ni", "Ni", "Ni", "La", "La", "La", "La", "La", "Ni", "Ni", "Ni", "Ni", "Ni", "Ni", "Ni", "Ni", "Ni", "Ni", "Ni", "Ni", "Ni", "Ni", "Ni", "Ni", "Ni", "Ni", "Ni", "Ni", "La", "La", "La", "La", "La", "Ni", "Ni", "Ni", "Ni", "Ni"], "cartesian_positions_angstrom": [[-5.497, -4.702, -15.304], [-5.606, -7.396, -15.252], [-5.575, -10.093, -15.191], [-9.98, -12.566, -15.205], [-5.536, -12.689, -15.189], [-3.471, -0.838, -15.214], [-1.306, -2.275, -15.183], [-5.651, -2.164, -15.188], [-9.972, -10.063, -15.167], [-7.804, -3.592, -15.181], [-10.013, -4.876, -15.153], [-10.054, -7.427, -15.134], [-12.08, -11.349, -15.096], [-7.746, -8.69, -14.986], [-3.482, -6.098, -15.032], [-7.39, -11.441, -13.552], [-3.544, -2.966, -13.508], [-7.903, -1.378, -13.489], [-6.842, -5.559, -13.386], [-9.48, -8.762, -13.299], [-4.433, -8.682, -13.251], [-5.078, -0.676, -13.267], [-9.358, -3.753, -13.233], [-4.692, -11.526, -13.139], [-10.481, -6.278, -12.41], [-10.634, -11.055, -12.27], [-7.555, -8.497, -11.801], [-4.186, -0.136, -10.968], [-4.353, -12.765, -10.867], [-8.496, -4.187, -10.884], [-4.433, -4.558, -10.868], [-11.382, -8.602, -10.203], [-2.082, -2.162, -9.819], [-6.402, -2.073, -9.685], [-6.626, -10.795, -9.591], [-6.577, -6.497, -9.411], [-8.974, -8.65, -9.024], [-4.694, -8.712, -8.457], [-3.593, -4.478, -8.311], [-9.724, -12.707, -8.317], [-9.608, -4.575, -8.337], [-5.167, -13.016, -8.153], [-8.732, -6.671, -6.984], [-8.664, -2.3, -6.992], [-4.336, -6.576, -6.872], [-4.304, -2.133, -7.03], [-8.691, -10.646, -6.98], [-4.351, -10.843, -6.878], [-6.504, -10.84, -5.366], [-6.504, -6.504, -5.366], [-10.84, -10.84, -5.366], [-2.168, -6.504, -5.366], [-2.168, -2.168, -5.366], [-6.504, -2.168, -5.366], [-6.504, -8.672, -3.833], [-6.504, -4.336, -3.833], [-10.84, -8.672, -3.833], [-2.168, -4.336, -3.833], [-2.168, 0.0, -3.833], [-6.504, 0.0, -3.833], [0.0, 0.0, -2.3], [-4.336, -8.672, -2.3], [-4.336, 0.0, -2.3], [-8.672, -8.672, -2.3], [-8.672, -4.336, -2.3], [-4.336, -4.336, -2.3], [-4.336, -10.84, -0.766], [-4.336, -6.504, -0.766], [-8.672, -10.84, -0.766], [-8.672, -6.504, -0.766], [-8.672, -2.168, -0.766], [-4.336, -2.168, -0.766], [-6.504, -2.168, 0.766], [-10.84, -10.84, 0.766], [-2.168, -2.168, 0.766], [-6.504, -10.84, 0.766], [-6.504, -6.504, 0.766], [-2.168, -6.504, 0.766], [-6.504, 0.0, 2.3], [-10.84, -8.672, 2.3], [-2.168, 0.0, 2.3], [-6.504, -8.672, 2.3], [-6.504, -4.336, 2.3], [-2.168, -4.336, 2.3], [-4.336, -4.336, 3.833], [-4.336, 0.0, 3.833], [-8.672, -4.336, 3.833], [0.0, 0.0, 3.833], [-4.336, -8.672, 3.833], [-8.672, -8.672, 3.833], [-4.336, -2.168, 5.366], [-8.672, -10.84, 5.366], [-8.672, -2.168, 5.366], [-4.336, -10.84, 5.366], [-4.336, -6.504, 5.366], [-8.672, -6.504, 5.366], [-2.172, -6.519, 6.932], [-2.126, -2.194, 6.897], [-6.528, -6.574, 6.953], [-6.542, -2.118, 6.863], [-10.823, -10.756, 6.867], [-6.504, -10.787, 6.881], [-10.992, -12.93, 8.389], [-6.342, -12.994, 8.412], [-10.833, -8.69, 8.548], [-6.672, -4.246, 8.502], [-6.725, -8.765, 8.583], [-2.066, -4.329, 8.569], [-4.31, -0.555, 9.494], [-4.337, -3.245, 9.542], [-4.362, -9.82, 9.708], [-4.542, -6.507, 9.709], [-4.406, -12.326, 10.326], [-8.679, -4.31, 10.552], [-6.71, -1.824, 11.007], [-9.904, -8.91, 11.108], [-2.124, -1.98, 11.512], [-6.946, -9.766, 11.723], [-8.215, -6.692, 11.818], [-3.817, -8.385, 12.106], [-4.667, -4.194, 12.111], [-8.59, -12.68, 12.128], [-11.391, -11.421, 13.29], [-8.249, -1.559, 13.959], [-8.685, -11.151, 14.186], [-2.091, -2.106, 14.268], [-4.36, -9.394, 14.276], [-3.542, -4.042, 14.294], [-5.645, -6.56, 14.298], [-9.448, -4.614, 14.285], [-6.884, -9.432, 14.342], [-9.785, -8.441, 14.361], [-6.051, -12.125, 14.545], [-5.069, -1.728, 14.571], [-9.824, -11.903, 16.113], [-12.001, -10.639, 16.107], [-7.598, -0.161, 16.083], [-5.349, -4.208, 16.148], [-7.53, -2.892, 16.132], [-3.214, -5.486, 16.152], [-3.345, -8.034, 16.167], [-7.586, -7.982, 16.207], [-9.746, -6.69, 16.267], [-5.501, -9.349, 16.269], [-7.56, -5.449, 16.241], [-1.052, -1.518, 16.273], [-3.299, -0.252, 16.3], [-7.757, -10.545, 16.267], [-3.145, -2.888, 16.293], [-2.464, -1.525, 18.179], [-11.228, -11.994, 18.074], [-6.932, -9.299, 18.189], [-2.572, -6.752, 18.129], [-6.791, -4.074, 18.09], [-9.725, -4.131, 17.994], [-5.409, -1.536, 18.066], [-5.443, -11.915, 18.066], [-9.839, -9.355, 17.988], [-5.429, -6.738, 18.012], [-8.416, -11.91, 18.162], [-4.02, -9.336, 18.158], [-8.307, -6.785, 18.187], [-3.986, -4.199, 18.155], [-8.246, -1.496, 18.141], [-3.249, -2.838, 20.059], [-7.596, -0.214, 20.087], [-7.622, -10.642, 20.088], [-3.269, -8.045, 20.079], [-7.587, -5.41, 20.047], [-3.271, -0.226, 20.074], [-11.95, -10.664, 20.061], [-7.614, -8.043, 20.121], [-3.253, -5.456, 20.078], [-7.574, -2.837, 20.06], [-1.066, -1.527, 20.098], [-9.806, -11.943, 20.1], [-5.452, -9.351, 20.102], [-9.782, -6.742, 20.086], [-5.424, -4.135, 20.093], [-9.765, -4.133, 21.418], [-5.427, -1.521, 21.456], [-5.453, -11.933, 21.471], [-9.797, -9.356, 21.437], [-5.44, -6.748, 21.431], [-2.55, -1.52, 22.151], [-11.243, -11.94, 22.189], [-6.9, -9.353, 22.178], [-2.565, -6.748, 22.163], [-6.889, -4.132, 22.157], [-8.367, -11.93, 22.93], [-4.026, -9.346, 22.914], [-8.365, -6.742, 22.859], [-4.016, -4.139, 22.862], [-8.351, -1.53, 22.871], [-4.021, -1.521, 24.197], [-4.027, -11.937, 24.247], [-8.364, -9.344, 24.209], [-4.045, -6.748, 24.207], [-8.364, -4.128, 24.214], [-1.856, -0.219, 24.288], [-10.542, -10.654, 24.314], [-6.213, -8.071, 24.266], [-1.869, -5.433, 24.225], [-6.192, -2.838, 24.249], [-1.866, -2.802, 24.228], [-6.199, -0.221, 24.294], [-6.2, -10.636, 24.328], [-10.539, -8.032, 24.275], [-6.206, -5.438, 24.242], [-9.828, -4.098, 26.137], [-5.375, -1.561, 26.168], [-5.354, -11.948, 26.251], [-9.692, -9.325, 26.174], [-5.466, -6.773, 26.157], [-8.367, -6.695, 26.244], [-4.046, -4.138, 26.254], [-8.375, -1.54, 26.249], [-8.339, -11.943, 26.382], [-4.068, -9.348, 26.353], [-2.662, -1.528, 26.183], [-11.367, -11.98, 26.25], [-7.045, -9.321, 26.237], [-2.662, -6.667, 26.161], [-6.936, -4.137, 26.185]]}, "structure_relaxed_in_r2scan": {"lattice_angstrom": [[-8.672, 0.0, 0.0], [-4.336, -13.008, 0.0], [-4.96, -3.189, 43.359]], "species": ["Ni", "Ni", "Ni", "Ni", "Ni", "Ni", "Ni", "Ni", "Ni", "Ni", "Ni", "Ni", "Ni", "Ni", "Ni", "La", "La", "La", "La", "Ni", "La", "Ni", "Ni", "Ni", "La", "La", "Sb", "Sb", "Sb", "Sb", "Sb", "Sb", "La", "La", "La", "La", "Ga", "Ga", "Ga", "Ga", "Ga", "Ga", "Sb", "Sb", "Sb", "Sb", "Sb", "Sb", "Ga", "Ga", "Ga", "Ga", "Ga", "Ga", "Sb", "Sb", "Sb", "Sb", "Sb", "Sb", "Ga", "Ga", "Ga", "Ga", "Ga", "Ga", "Sb", "Sb", "Sb", "Sb", "Sb", "Sb", "Ga", "Ga", "Ga", "Ga", "Ga", "Ga", "Sb", "Sb", "Sb", "Sb", "Sb", "Sb", "Ga", "Ga", "Ga", "Ga", "Ga", "Ga", "Sb", "Sb", "Sb", "Sb", "Sb", "Sb", "Ga", "Ga", "Ga", "Ga", "Ga", "Ga", "Sb", "Sb", "Sb", "Sb", "Sb", "Sb", "Ga", "Ga", "Ga", "La", "Ga", "Ga", "La", "Ga", "La", "La", "Sb", "Sb", "Sb", "Sb", "La", "Sb", "Ni", "Ni", "Ni", "Ni", "La", "La", "Ni", "La", "La", "La", "Ni", "Ni", "Ni", "Ni", "Ni", "Ni", "Ni", "Ni", "Ni", "Ni", "Ni", "Ni", "Ni", "Ni", "Ni", "Ni", "Ni", "Ni", "Ni", "Ni", "La", "La", "La", "La", "La", "Ni", "Ni", "Ni", "Ni", "Ni", "Ni", "Ni", "Ni", "Ni", "Ni", "Ni", "Ni", "Ni", "Ni", "Ni", "Ni", "Ni", "Ni", "Ni", "Ni", "La", "La", "La", "La", "La", "Ni", "Ni", "Ni", "Ni", "Ni", "La", "La", "La", "La", "La", "Ni", "Ni", "Ni", "Ni", "Ni", "Ni", "Ni", "Ni", "Ni", "Ni", "Ni", "Ni", "Ni", "Ni", "Ni", "Ni", "Ni", "Ni", "Ni", "Ni", "La", "La", "La", "La", "La", "Ni", "Ni", "Ni", "Ni", "Ni"], "cartesian_positions_angstrom": [[-5.483, -4.717, -15.308], [-5.598, -7.399, -15.264], [-5.546, -10.128, -15.206], [-9.962, -12.61, -15.203], [-5.52, -12.723, -15.204], [-3.441, -0.874, -15.217], [-1.274, -2.291, -15.185], [-5.616, -2.191, -15.177], [-10.002, -10.074, -15.155], [-7.782, -3.576, -15.165], [-9.996, -4.864, -15.139], [-10.091, -7.49, -15.149], [-12.085, -11.399, -15.116], [-7.723, -8.718, -14.954], [-3.482, -6.092, -15.058], [-7.401, -11.471, -13.571], [-3.5, -2.992, -13.495], [-7.921, -1.315, -13.489], [-6.711, -5.442, -13.301], [-9.47, -8.762, -13.251], [-4.279, -8.654, -13.35], [-5.058, -0.75, -13.251], [-9.302, -3.707, -13.208], [-4.712, -11.545, -13.14], [-10.482, -6.242, -12.541], [-10.654, -11.069, -12.395], [-7.342, -8.461, -12.048], [-4.215, -0.063, -10.973], [-4.331, -12.714, -10.831], [-8.546, -4.222, -10.837], [-4.399, -4.521, -10.787], [-11.182, -8.556, -10.241], [-2.099, -2.079, -9.879], [-6.435, -2.034, -9.8], [-6.605, -10.724, -9.717], [-6.601, -6.566, -9.467], [-8.862, -8.663, -8.911], [-4.573, -8.711, -8.577], [-3.576, -4.478, -8.23], [-9.778, -12.713, -8.291], [-9.618, -4.541, -8.29], [-5.284, -12.962, -8.085], [-8.727, -6.652, -6.935], [-8.678, -2.261, -6.992], [-4.326, -6.621, -6.881], [-4.314, -2.144, -7.009], [-8.697, -10.67, -6.945], [-4.341, -10.8, -6.884], [-6.504, -10.84, -5.366], [-6.504, -6.504, -5.366], [-10.84, -10.84, -5.366], [-2.168, -6.504, -5.366], [-2.168, -2.168, -5.366], [-6.504, -2.168, -5.366], [-6.504, -8.672, -3.833], [-6.504, -4.336, -3.833], [-10.84, -8.672, -3.833], [-2.168, -4.336, -3.833], [-2.168, 0.0, -3.833], [-6.504, 0.0, -3.833], [0.0, 0.0, -2.3], [-4.336, -8.672, -2.3], [-4.336, 0.0, -2.3], [-8.672, -8.672, -2.3], [-8.672, -4.336, -2.3], [-4.336, -4.336, -2.3], [-4.336, -10.84, -0.766], [-4.336, -6.504, -0.766], [-8.672, -10.84, -0.766], [-8.672, -6.504, -0.766], [-8.672, -2.168, -0.766], [-4.336, -2.168, -0.766], [-6.504, -2.168, 0.766], [-10.84, -10.84, 0.766], [-2.168, -2.168, 0.766], [-6.504, -10.84, 0.766], [-6.504, -6.504, 0.766], [-2.168, -6.504, 0.766], [-6.504, 0.0, 2.3], [-10.84, -8.672, 2.3], [-2.168, 0.0, 2.3], [-6.504, -8.672, 2.3], [-6.504, -4.336, 2.3], [-2.168, -4.336, 2.3], [-4.336, -4.336, 3.833], [-4.336, 0.0, 3.833], [-8.672, -4.336, 3.833], [0.0, 0.0, 3.833], [-4.336, -8.672, 3.833], [-8.672, -8.672, 3.833], [-4.336, -2.168, 5.366], [-8.672, -10.84, 5.366], [-8.672, -2.168, 5.366], [-4.336, -10.84, 5.366], [-4.336, -6.504, 5.366], [-8.672, -6.504, 5.366], [-2.194, -6.498, 6.934], [-2.126, -2.182, 6.906], [-6.519, -6.586, 6.946], [-6.536, -2.079, 6.86], [-10.818, -10.741, 6.86], [-6.508, -10.807, 6.891], [-10.961, -12.899, 8.381], [-6.313, -13.0, 8.419], [-10.884, -8.68, 8.526], [-6.674, -4.219, 8.459], [-6.816, -8.775, 8.558], [-2.065, -4.308, 8.566], [-4.284, -0.533, 9.527], [-4.354, -3.232, 9.545], [-4.425, -9.792, 9.648], [-4.642, -6.497, 9.783], [-4.363, -12.279, 10.312], [-8.623, -4.305, 10.545], [-6.732, -1.76, 11.056], [-9.862, -8.939, 11.039], [-2.167, -2.062, 11.621], [-6.928, -9.772, 11.735], [-8.139, -6.662, 11.798], [-3.771, -8.414, 12.082], [-4.75, -4.17, 12.122], [-8.611, -12.672, 12.135], [-11.398, -11.451, 13.413], [-8.291, -1.554, 13.978], [-8.709, -11.086, 14.17], [-2.115, -2.11, 14.261], [-4.35, -9.365, 14.271], [-3.553, -4.067, 14.289], [-5.586, -6.586, 14.271], [-9.382, -4.636, 14.286], [-6.876, -9.404, 14.324], [-9.774, -8.401, 14.299], [-6.089, -12.12, 14.525], [-5.102, -1.745, 14.566], [-9.809, -11.923, 16.12], [-12.009, -10.645, 16.11], [-7.589, -0.168, 16.08], [-5.351, -4.231, 16.139], [-7.534, -2.913, 16.125], [-3.213, -5.501, 16.165], [-3.343, -8.044, 16.156], [-7.59, -7.989, 16.206], [-9.748, -6.698, 16.266], [-5.503, -9.352, 16.261], [-7.561, -5.452, 16.261], [-1.04, -1.53, 16.256], [-3.277, -0.288, 16.305], [-7.75, -10.526, 16.246], [-3.147, -2.912, 16.288], [-2.414, -1.571, 18.187], [-11.231, -12.003, 18.077], [-6.902, -9.316, 18.203], [-2.584, -6.776, 18.136], [-6.77, -4.028, 18.097], [-9.73, -4.157, 17.996], [-5.409, -1.506, 18.053], [-5.422, -11.926, 18.052], [-9.847, -9.379, 17.948], [-5.436, -6.733, 17.996], [-8.368, -11.879, 18.169], [-4.048, -9.311, 18.169], [-8.312, -6.844, 18.198], [-4.019, -4.181, 18.168], [-8.284, -1.533, 18.163], [-3.251, -2.838, 20.076], [-7.588, -0.217, 20.093], [-7.614, -10.64, 20.114], [-3.268, -8.048, 20.095], [-7.588, -5.413, 20.037], [-3.264, -0.239, 20.066], [-11.945, -10.665, 20.065], [-7.614, -8.056, 20.142], [-3.251, -5.459, 20.085], [-7.568, -2.85, 20.078], [-1.06, -1.531, 20.137], [-9.794, -11.949, 20.098], [-5.451, -9.354, 20.135], [-9.782, -6.743, 20.101], [-5.421, -4.148, 20.114], [-9.758, -4.14, 21.451], [-5.425, -1.521, 21.48], [-5.448, -11.935, 21.503], [-9.804, -9.36, 21.455], [-5.436, -6.754, 21.453], [-2.551, -1.526, 22.173], [-11.242, -11.943, 22.206], [-6.897, -9.358, 22.218], [-2.569, -6.753, 22.186], [-6.888, -4.138, 22.176], [-8.363, -11.929, 22.939], [-4.028, -9.351, 22.96], [-8.361, -6.756, 22.874], [-4.013, -4.144, 22.883], [-8.347, -1.53, 22.894], [-4.026, -1.528, 24.226], [-4.028, -11.944, 24.279], [-8.37, -9.347, 24.251], [-4.046, -6.751, 24.235], [-8.366, -4.136, 24.238], [-1.866, -0.229, 24.326], [-10.549, -10.666, 24.356], [-6.217, -8.07, 24.312], [-1.867, -5.448, 24.259], [-6.198, -2.853, 24.28], [-1.867, -2.803, 24.27], [-6.199, -0.219, 24.332], [-6.21, -10.643, 24.386], [-10.54, -8.026, 24.313], [-6.21, -5.441, 24.274], [-9.817, -4.128, 26.173], [-5.389, -1.57, 26.196], [-5.32, -11.977, 26.304], [-9.72, -9.33, 26.203], [-5.444, -6.759, 26.197], [-8.375, -6.706, 26.3], [-4.038, -4.132, 26.302], [-8.402, -1.554, 26.302], [-8.347, -11.94, 26.416], [-4.105, -9.356, 26.473], [-2.685, -1.534, 26.245], [-11.412, -11.992, 26.297], [-7.055, -9.297, 26.296], [-2.696, -6.663, 26.209], [-6.95, -4.142, 26.224]]}}], "notes_on_the_results": {"notes": ["in cell 1 the two interfaces together are rich in the semiconductor's anions, as the search could choose among a face's endings and add atoms; a real contact with fewer to draw on could have another barrier", "at electron barriers under 0.20 eV the Fermi level is inside r²SCAN's own conduction band, whose electrons may hold the barrier up", "in its cell the two crystals have mixed, so the interface isn't abrupt: the barrier there is that of the mixed layer found, and not of the contact's own crystal and face, and the interface energy includes the heat of that reaction, as far as this thin cell and short search let it go", "the search could add or remove atoms at the chemical potentials given, as if from a reservoir, and the interface energy includes what that gained; had the two crystals been their only source, with pure elements left over, the same cells would give −0.28 J/m², or less if those elements reacted in turn", "the calculated gap is 0.2 to 0.4 eV narrower than the measured one"]}, "run_times": ["structure search with the learned potential PET-MAD (224 atoms): 1,598 s on 16 vCPUs (AMD EPYC).", "r²SCAN relaxation in our DFT code (224 atoms): 1,001 s on 60 vCPUs (Intel Xeon).", "r²SCAN single point in our DFT code (224 atoms): 1,262 s on 60 vCPUs (AMD EPYC)."]}